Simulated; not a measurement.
{"formula": "Sc4In2O9", "space_group": "P-3c1", "property": "band gap under pressure", "method": {"name": "r²SCAN, from cells of slightly less and more volume with the shape and atoms relaxed, at 0 K", "program": "dft", "known_error": "In our tests of r²SCAN on nine mostly stiff crystals without moments, the gap's dE/d ln V was on average 1.0 eV from the measured one and its dE/dP 7 meV per GPa, though a soft crystal's error per GPa can be many times that."}, "notes": ["The remaining notes are on the crystal's structure and ground state.", "The gap in r²SCAN is typically 20 to 30% too narrow, by our tests."], "values": {"gap_slope_with_pressure_meV_per_GPa": 29.2, "gap_slope_with_log_volume_eV": -5.36, "least_direct_gap_slope_with_log_volume_eV": -5.36, "hydrostatic_bulk_modulus_GPa": 184}, "structure": {"cell": {"a": 5.382, "c": 14.412}, "sites": [["Sc", "4d", "1/3", "2/3", 0.022], ["Sc", "4d", "1/3", "2/3", 0.3116], ["In", "4c", 0, 0, 0.1426], ["O", "6f", 0.3069, 0, 0.25], ["O", "12g", 0.0339, 0.3764, 0.9177]], "relaxed_in": "r²SCAN", "starting_structure": "a calculated one from the Alexandria database"}, "ground_state": {"method": "r²SCAN", "program": "dft", "energy_above_hull_meV_per_atom": 45, "band_gap_eV": 4.44, "magnetic_order": "none"}, "notes_on_the_results": {"notes": ["With 2% less and more volume (steps of 0.02 in ln V), and the shape and atoms relaxed, the pressure changes by +3.82 and −3.52 GPa, which is a bulk modulus of 184 GPa. Each 1% of volume changes a by 0.27% and c by 0.46%.", "The r²SCAN gap changes by +103 meV when squeezed and by −111 meV when stretched, so dE/d ln V is −5.36 eV and dE/dP is 29.2 meV per GPa.", "The gap stays direct, so the least direct gap has nearly the same slope."]}, "run_times": {"this_property": ["r²SCAN relaxation in a fixed cell, 5 runs (30 atoms, 144 k-points): from 13 s (2 steps) to 35 s (5 steps) on 16 vCPUs (AMD EPYC), summing to 99 s.", "r²SCAN single point with band energies, 2 runs (30 atoms, 36 k-points, bands at 14 k-points): 19 s each on 4 vCPUs (AMD EPYC).", "r²SCAN single point with band energies (30 atoms, 36 k-points, bands at 18 k-points): 13 s on 16 vCPUs (AMD EPYC).", "Together these used 32 vCPU-minutes."]}}